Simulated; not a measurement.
{"formula": "Ba2SrBi2", "space_group": "P-3m1", "property": "spin–orbit splittings at the band edges", "method": {"name": "r²SCAN with spin–orbit coupling", "program": "dft", "known_error": "In our tests on 11 semiconductors with no atom heavier than tellurium, r²SCAN's split-off energies were typically 5% under the measured ones (in Carrier and Wei, arXiv:cond-mat/0403409), while its gaps are usually too narrow, and its spin splittings have had only one test against measurement (Sakano et al., arXiv:1205.3005)."}, "notes": ["The bands, and so the gap, were made self-consistent with spin–orbit coupling, with no atom moved.", "The crystal has an inversion, which with time reversal keeps every level twofold, so no band's spins are split.", "The remaining notes are on the crystal's structure and ground state.", "The ground state's two gaps alone don't show whether spin–orbit coupling has inverted the bands.", "Without spin–orbit coupling, the gap in r²SCAN+rVV10 of a compound of Pb, Bi or Po can be far wider than the real one, as it is in PbTe and Bi₂Te₃.", "With spin–orbit coupling a gap in r²SCAN+rVV10 is usually too narrow, unless the bands are inverted, so it needn't be nearer the real one than the gap without."], "caution": "Some of these results are doubtful; see the notes after them.", "structure": {"cell": {"a": 5.858, "c": 7.435}, "sites": [["Ba", "2d", "1/3", "2/3", 0.3042], ["Sr", "1a", 0, 0, 0], ["Bi", "2d", "1/3", "2/3", 0.796]], "relaxed_in": "r²SCAN+rVV10", "starting_structure": "a guess, made by putting other elements into another crystal's structure, and relaxing or resizing it with learned potentials"}, "values": {"r²SCAN_gap_without_the_coupling_eV": 0.53, "r²SCAN_gap_with_the_coupling_eV": 0.38, "valence_top_at": "Γ", "conduction_bottom_at": "K", "valence_spin_splitting_meV": 0, "valence_spin_splitting_coefficient_α_eV_Å": 0, "conduction_spin_splitting_meV": 0, "conduction_spin_splitting_coefficient_α_eV_Å": 0}, "ground_state": {"method": "r²SCAN+rVV10", "program": "dft", "energy_above_hull_meV_per_atom": 49, "magnetic_order": "none"}, "notes_on_the_results": {"notes": ["In so narrow a gap the coupling may have inverted the bands, which this calculation doesn't check.", "Without the coupling, the valence edge at Γ has three levels within 1.19 eV. With it, the second pair of levels there lies 986 meV lower than the first, and the third 1.54 eV lower. The closest fit to one threefold level has a split-off energy of 703 meV. That doesn't count as a value, since levels so far apart may be unrelated, and fit by chance.", "Without the coupling, the conduction edge isn't a threefold level that lies clear of the other bands, so it gets no split-off energy.", "The remaining notes are on the crystal's structure and ground state.", "Another structure of this formula, one from Alexandria in space group Cmc2_1, lies 14 meV per atom below the crystal."]}, "run_times": {"this_property": ["r²SCAN single point, 2 runs (5 atoms): 6 s (48 k-points) and 7 s (240 k-points) on 4 vCPUs (AMD EPYC).", "r²SCAN single point with band energies, 2 runs (5 atoms, 135 k-points): 8 s (bands at 6 k-points) and 16 s (bands at 75 k-points) on 4 vCPUs (AMD EPYC).", "r²SCAN+SOC single point with band energies (5 atoms, 100 k-points, with a search for the band edges over many further k-points): 8 s on 16 vCPUs (AMD EPYC).", "Together these used 4.6 vCPU-minutes."]}}